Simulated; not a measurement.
{"formula": "Fe2CoGa", "space_group": "F-43m", "property": "relaxed structure and ground state", "method": {"name": "revPBE", "program": "dft", "in_general": "The crystal is relaxed with density functional theory in a plane-wave PAW code, using revPBE, a GGA functional, with spin. DFT starts from a learned potential's guess (PET-MAD or PET-OMat) where that lies near the starting structure, and from the starting structure too where the guess goes far. A few collinear magnetic orders are tried wherever a moment survives, and the relaxation keeps the starting symmetry unless such an order lowers it. All this is at 0 K, for perfectly ordered crystals, without zero-point energy, spin–orbit coupling, a Hubbard U or long-range dispersion forces."}, "structure": {"cell": {"a": 5.777}, "sites": [["Fe", "4a", 0, 0, 0], ["Fe", "4c", 0.25, 0.25, 0.25], ["Co", "4b", 0.5, 0.5, 0.5], ["Ga", "4d", 0.75, 0.75, 0.75]], "relaxed_in": "revPBE", "starting_structure": "a calculated one from the Materials Project", "before_relaxation": {"space_group": "F-43m", "cell": {"a": 5.711}, "sites": [["Fe", "4a", 0, 0, 0], ["Fe", "4c", 0.25, 0.25, 0.25], ["Co", "4b", 0.5, 0.5, 0.5], ["Ga", "4d", 0.75, 0.75, 0.75]]}}, "values": {"volume_Å3_per_atom": 12.05, "density_g_per_cm3": 8.28, "formation_energy_eV_per_atom": -0.134, "band_gap_eV": 0.0, "magnetic_order": "ferromagnetic", "net_spin_moment_μB_per_formula_unit": 5.57, "largest_atomic_spin_moment_μB": 2.6}, "notes_on_the_results": {"notes": ["Relaxed Fe₂CoGa: space group F-43m, 4 atoms in the primitive cell, 12.05 Å³ per atom, 8.28 g/cm³", "Neighbours: Fe1 has 4 Fe at 2.50 Å, 4 Ga at 2.50 Å and 6 Co at 2.89 Å. Fe2 has 4 Fe at 2.50 Å, 4 Co at 2.50 Å and 6 Ga at 2.89 Å. Co has 10 Fe (4 at 2.50 and 6 at 2.89 Å) and 4 Ga at 2.50 Å. Ga has 10 Fe (4 at 2.50 and 6 at 2.89 Å) and 4 Co at 2.50 Å.", "Formation energy: −0.134 eV per atom, from ferromagnetic bcc Fe (space group Im-3m), ferromagnetic hcp Co (space group P6_3/mmc) and α-Ga (space group Cmce).", "Magnetism: ferromagnetic, with a net moment of 5.57 μB per formula unit (μ₀M = 1.348 T). The moments within atomic spheres, whose radii are about 0.4 of each atom's shortest bond and so grow with it, are Fe1 1.99, Fe2 2.60, Co 1.23, Ga −0.06 μB.", "This is the lowest state found from 17 collinear starts. On the structure relaxed from parallel spins, rougher runs with fewer k-points give the states these energies in meV per Fe or Co atom, by the share of pairs that are opposed: parallel, 0; 1/4 of Fe1–Fe2 at 2.50 Å and 1/3 of Co–Fe1 at 2.89 Å, +78; 1/4 of Fe1–Fe2 at 2.50 Å and half of Co–Fe1 at 2.89 Å (1.0 μB on Co), +84. With each relaxed and with the full k-points, the best other state lies 81 meV per Fe or Co atom higher. The list leaves out further states, from +119 up.", "Band gap (revPBE): none, so it is a metal. The density of states at the Fermi level, averaged over about 0.1 eV, is 0.95 per eV per atom. Its spin polarisation is 46%, in favour of the minority spin."]}, "run_times": {"this_calculation": ["The learned potential PET-OMat, first guess at the structure, which DFT may not use (4 atoms): 11 s on 4 vCPUs (AMD EPYC).", "revPBE single point, 12 runs: from 4 s (4 atoms, 9×9×9 k-mesh, light settings) to 64 s (16 atoms, 216 k-points, spin-polarised, light settings) on 4 vCPUs, summing to 3.0 min.", "revPBE relaxation, 2 runs (4 atoms, spin-polarised): 14 s (9×9×9 k-mesh, 7 steps) and 20 s (16×16×16 k-mesh, 5 steps) on 4 vCPUs.", "revPBE relaxation (8 atoms, 500 k-points, spin-polarised, 6 steps): 9 s on 16 vCPUs (AMD EPYC).", "revPBE single point, 8 runs (spin-polarised, light settings): from 7 s (4 atoms, 8×8×8 k-mesh) to 56 s (8 atoms, 432 k-points) on 4 vCPUs, summing to 3.2 min.", "revPBE single point with band energies (4 atoms, 16×16×16 k-mesh, bands at 145 k-points, spin-polarised): 21 s on 4 vCPUs (Intel Xeon).", "Together these used 32 vCPU-minutes."]}}